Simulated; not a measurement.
{"formula": "C16H12Cl4N2", "space_group": "P2_1/c", "property": "Bader charges", "method": {"name": "r²SCAN+rVV10, with Bader's analysis of the density", "program": "our DFT code", "known_error": "In our tests on over 100 crystals, our DFT code's and VASP's mean charges of an element differed by 0.01 e in the median, and by about 0.3 e at most, in perchlorates, where our DFT code's match a calculation with all the electrons."}, "notes": ["Sites are numbered by element in the order of the structure's list, and are given only where an element's atoms differ by 0.05 e or more.", "A Bader charge is not an oxidation state: in a salt it's usually smaller, and in an alloy it also counts how the atoms share the space.", "Our own script averages the atoms' charges, and gives any maximum of the density on a bond between two like atoms of a non-metal or metalloid to those atoms.", "The remaining notes are on the crystal's structure and ground state.", "In a crystal of molecules, the gap in r²SCAN+rVV10 was typically 35 to 45% narrower than by G₀W₀ in our tests."], "structure": {"cell": {"a": 13.332, "b": 4.443, "c": 14.726, "beta": 117.59}, "sites": [["C", "4e", 0.0412, 0.0669, 0.052], ["C", "4e", 0.1389, 0.0558, 0.7985], ["C", "4e", 0.1709, 0.2579, 0.8781], ["C", "4e", 0.1787, 0.7095, 0.687], ["C", "4e", 0.2169, 0.5711, 0.2705], ["C", "4e", 0.2844, 0.1632, 0.4327], ["C", "4e", 0.3303, 0.0151, 0.8277], ["C", "4e", 0.3652, 0.2184, 0.9084], ["H", "4e", -0.0026, 0.2475, 0.0705], ["H", "4e", 0.0509, 0.5111, 0.2562], ["H", "4e", 0.114, 0.1689, 0.0477], ["H", "4e", 0.1083, 0.1519, 0.398], ["H", "4e", 0.2442, 0.5875, 0.6766], ["H", "4e", 0.4536, 0.2221, 0.4513], ["N", "4e", 0.0739, 0.6602, 0.6305], ["Cl", "4e", 0.3255, 0.5809, 0.0353], ["Cl", "4e", 0.4345, 0.6356, 0.3019]], "relaxed_in": "r²SCAN+rVV10", "starting_structure": "a measured one from the Crystallography Open Database"}, "values": {"mean_charges_e": {"C": 0.16, "H": 0.07, "N": -1.25, "Cl": -0.23}, "charges_of_unlike_sites_e": {"C1": 0.38, "C2": -0.02, "C3": 0.02, "C4": 0.75, "C5": 0.02, "C6": 0.05, "C7": 0.05, "C8": 0.06, "H1": 0.04, "H2": 0.09, "H3": 0.01, "H4": 0.11, "H5": 0.06, "H6": 0.1}, "mean_basin_volumes_Å3": {"C": 9.7, "H": 6.5, "N": 14.8, "Cl": 30.1}}, "ground_state": {"method": "r²SCAN+rVV10", "program": "our DFT code", "energy_above_hull_meV_per_atom": 312, "magnetic_order": "none"}, "run_times": {"this_property": ["Our DFT code, r²SCAN+rVV10 single point with Bader charges (68 atoms, 60 k-points): 32 s on 16 vCPUs (Intel Xeon)."]}}